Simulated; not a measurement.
{"formula": "ScTaIr2Sb2", "space_group": "Pmn2_1", "property": "infrared spectrum", "method": {"name": "r²SCAN, from the harmonic vibrations at Γ and the Born charges", "program": "dft", "known_error": "In our tests of r²SCAN on 200 measured infrared and Raman lines of 41 crystals, half of the frequencies were within 1.6% and nine in ten within 7%, soft ones worst, but no intensity was compared with a measurement."}, "notes": ["By symmetry, the optical modes are 6A2, seen in Raman spectra alone; and 11A1 + 5B1 + 11B2, seen in both Raman and infrared spectra.", "Only a few kinds of bond are examined in naming a mode's motion, so it may also stretch others.", "The lines are at their harmonic, transverse frequencies. Stability away from Γ wasn't calculated. Intensities are areas, averaged over directions and for a mole of the formula as it's written. A relative one has the largest as 100, and is null where symmetry forbids the line. Brackets give the direction of the field that is absorbed. Only the main shares of the kinetic energy are given.", "The values leave out spin–orbit coupling.", "The remaining notes are on the crystal's structure and ground state.", "With spin–orbit coupling a gap in r²SCAN is usually too narrow, so it needn't be nearer the real one than the gap without."], "caution": "Some of these results are doubtful; see the notes after them.", "structure": {"cell": {"a": 4.419, "b": 8.841, "c": 6.244}, "sites": [["Sc", "2a", 0, 0.1243, 0], ["Ta", "2a", 0, 0.623, 0.013], ["Ir", "2a", 0, 0.3865, 0.2726], ["Ir", "2a", 0, 0.8612, 0.2415], ["Sb", "2a", 0, 0.12, 0.4972], ["Sb", "2a", 0, 0.6315, 0.5181]], "relaxed_in": "r²SCAN", "starting_structure": "a calculated one from the Open Quantum Materials Database"}, "values": {"infrared_active_lines": 27, "strongest_line_cm-1": 199, "its_intensity_km_per_mol": 342, "total_intensity_km_per_mol": 1639, "highest_polar_longitudinal_frequency_cm-1": 273, "lines": [{"frequency_cm-1": 84, "symmetry": "A2", "relative_intensity": null, "raman_active": true, "kinetic_energy": "Ir 64%, Sb 21%"}, {"frequency_cm-1": 85, "symmetry": "B1 (∥ a)", "relative_intensity": 0, "raman_active": true, "kinetic_energy": "Ir 65%, Sb 22%"}, {"frequency_cm-1": 93, "symmetry": "B2 (∥ b)", "relative_intensity": 2, "raman_active": true, "kinetic_energy": "Ir 47%, Sb 30%, Ta 17%"}, {"frequency_cm-1": 95, "symmetry": "A1 (∥ c)", "relative_intensity": 0, "raman_active": true, "kinetic_energy": "Ir 43%, Sb 35%, Ta 16%"}, {"frequency_cm-1": 108, "symmetry": "A2", "relative_intensity": null, "raman_active": true, "kinetic_energy": "Ir 61%, Sb 32%"}, {"frequency_cm-1": 111, "symmetry": "A1 (∥ c)", "relative_intensity": 0, "raman_active": true, "kinetic_energy": "Ir 72%, Sb 24%"}, {"frequency_cm-1": 123, "symmetry": "A1 (∥ c)", "relative_intensity": 1, "raman_active": true, "kinetic_energy": "Ir 55%, Ta 23%, Sb 20%"}, {"frequency_cm-1": 124, "symmetry": "B2 (∥ b)", "relative_intensity": 0, "raman_active": true, "kinetic_energy": "Sb 56%, Ta 31%"}, {"frequency_cm-1": 134, "symmetry": "B2 (∥ b)", "relative_intensity": 1, "raman_active": true, "kinetic_energy": "Ir 73%, Sb 25%"}, {"frequency_cm-1": 136, "symmetry": "A2", "relative_intensity": null, "raman_active": true, "kinetic_energy": "Ta 55%, Ir 24%, Sb 20%"}, {"frequency_cm-1": 144, "symmetry": "A1 (∥ c)", "relative_intensity": 0, "raman_active": true, "kinetic_energy": "Sb 51%, Ta 25%, Ir 22%"}, {"frequency_cm-1": 145, "symmetry": "B1 (∥ a)", "relative_intensity": 3, "raman_active": true, "kinetic_energy": "Ta 54%, Sb 42%"}, {"frequency_cm-1": 146, "symmetry": "B2 (∥ b)", "relative_intensity": 5, "raman_active": true, "kinetic_energy": "Sb 36%, Ir 34%, Ta 25%"}, {"frequency_cm-1": 157, "symmetry": "A1 (∥ c)", "relative_intensity": 0, "raman_active": true, "kinetic_energy": "Sb 37%, Ir 36%, Ta 21%"}, {"frequency_cm-1": 162, "symmetry": "B2 (∥ b)", "relative_intensity": 2, "raman_active": true, "kinetic_energy": "Ir 56%, Sb 32%", "motion": "stretches Ir–Sb"}, {"frequency_cm-1": 169, "symmetry": "A2", "relative_intensity": null, "raman_active": true, "kinetic_energy": "Sb 64%", "motion": "stretches Ir–Sb"}, {"frequency_cm-1": 171, "symmetry": "B2 (∥ b)", "relative_intensity": 28, "raman_active": true, "kinetic_energy": "Sb 48%, Ir 48%", "motion": "stretches Ir–Sb"}, {"frequency_cm-1": 172, "symmetry": "A1 (∥ c)", "relative_intensity": 2, "raman_active": true, "kinetic_energy": "Sb 45%, Ta 29%, Ir 23%", "motion": "stretches Ir–Sb"}, {"frequency_cm-1": 180, "symmetry": "B1 (∥ a)", "relative_intensity": 79, "raman_active": true, "kinetic_energy": "Ir 48%, Sb 36%", "motion": "stretches Ir–Sb"}, {"frequency_cm-1": 181, "symmetry": "A1 (∥ c)", "relative_intensity": 98, "raman_active": true, "kinetic_energy": "Ir 45%, Sb 32%, Ta 20%", "motion": "stretches Ir–Sb"}, {"frequency_cm-1": 182, "symmetry": "B2 (∥ b)", "relative_intensity": 2, "raman_active": true, "kinetic_energy": "Ir 37%, Ta 31%, Sb 30%", "motion": "stretches Ir–Sb"}, {"frequency_cm-1": 185, "symmetry": "B1 (∥ a)", "relative_intensity": 44, "raman_active": true, "kinetic_energy": "Sb 66%, Ir 34%", "motion": "stretches Ir–Sb"}, {"frequency_cm-1": 186, "symmetry": "A2", "relative_intensity": null, "raman_active": true, "kinetic_energy": "Sb 50%, Ir 34%, Ta 16%", "motion": "stretches Ir–Sb"}, {"frequency_cm-1": 189, "symmetry": "A1 (∥ c)", "relative_intensity": 27, "raman_active": true, "kinetic_energy": "Sb 63%, Ir 33%", "motion": "stretches Ir–Sb"}, {"frequency_cm-1": 199, "symmetry": "B2 (∥ b)", "relative_intensity": 100, "raman_active": true, "kinetic_energy": "Ir 40%, Sb 31%, Ta 23%", "motion": "stretches Ir–Sb"}, {"frequency_cm-1": 206, "symmetry": "B2 (∥ b)", "relative_intensity": 6, "raman_active": true, "kinetic_energy": "Sb 53%, Ta 30%", "motion": "stretches Ir–Sb"}, {"frequency_cm-1": 208, "symmetry": "A1 (∥ c)", "relative_intensity": 4, "raman_active": true, "kinetic_energy": "Ta 38%, Sb 37%, Ir 20%"}, {"frequency_cm-1": 247, "symmetry": "B2 (∥ b)", "relative_intensity": 13, "raman_active": true, "kinetic_energy": "Sc 80%"}, {"frequency_cm-1": 249, "symmetry": "B1 (∥ a)", "relative_intensity": 32, "raman_active": true, "kinetic_energy": "Sc 89%"}, {"frequency_cm-1": 249, "symmetry": "A1 (∥ c)", "relative_intensity": 24, "raman_active": true, "kinetic_energy": "Sc 78%, Sb 17%"}, {"frequency_cm-1": 258, "symmetry": "A2", "relative_intensity": null, "raman_active": true, "kinetic_energy": "Sc 83%"}, {"frequency_cm-1": 259, "symmetry": "A1 (∥ c)", "relative_intensity": 2, "raman_active": true, "kinetic_energy": "Sc 88%"}, {"frequency_cm-1": 271, "symmetry": "B2 (∥ b)", "relative_intensity": 6, "raman_active": true, "kinetic_energy": "Sc 79%, Sb 18%"}]}, "ground_state": {"method": "r²SCAN", "program": "dft", "energy_above_hull_meV_per_atom": 0, "magnetic_order": "none"}, "notes_on_the_results": {"notes": ["The second strongest line, at 181 cm⁻¹, is 98% as strong as the strongest, so a small error could make them change places.", "The Born charges, as means over directions and each element's atoms, are 2.47 for Sc, 3.42 for Ta, −5.15 for Ir and 2.20 for Sb.", "The remaining notes are on the crystal's structure and ground state.", "Without spin–orbit coupling, a narrow gap in r²SCAN of a compound of Sb, Te, Hg or Tl can be too wide as well as too narrow."]}, "run_times": {"this_property": ["r²SCAN DFPT Γ-point phonons, permittivity and Born charges with their ground state (12 atoms, 96 k-points, further k-points of its own for the field's response): 3.5 min on 16 vCPUs (Intel Xeon)."]}}